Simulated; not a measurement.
{"series": "Ions by the loss of L from WF6L (L neutral), in the gas", "what_changes": "the ligand L", "about": "These values are gathered from the members' own records, and the series may have further members that aren't given here. A pair of members is compared in the methods that have both. The methods disagree on it if two put it in opposite orders, each by more than any stated margin, and it's otherwise too close to tell if one is within that margin. Signs are counted likewise. A percentage is null where the mean size is within the margin. Agreement between methods doesn't show that they're right.", "quantities": [{"quantity": "the threshold at 0 K of dissociative ionisation, in eV", "methods_and_checks": ["A threshold is the least energy that an electron has to bring for the parts at rest, with no barrier or resonance calculated, and a negative one means that the step gives out energy. Single points in PySCF, in a triple-zeta basis with diffuse functions (quadruple zeta for CCSD(T)), on ωB97X-D3(BJ) structures, with a shared spin–orbit shift and, unless the value is vertical, zero-point energy. A member may never have been made. Each ion has the lowest form that any start reached. Other isomers weren't searched for, and may lie lower. The check that follows covers only the members that are marked as within it. On 16 measured thresholds of dissociative ionisation (of halomethanes, three hydrides and three carbonyls), ωB97M-V is off by a mean of 0.25 eV (2.1%), which passes the limit of 3% that was set beforehand, as do its trends."], "members": [{"member": "e⁻ + WF6(PMe3) → WF6⁺ + PMe3 + 2 e⁻ (L = PMe3, trimethylphosphine)", "ωB97M-V": 14.42, "PBE0-D3(BJ)": 14.39, "r²SCAN-D4": 14.41, "B2GP-PLYP-D3(BJ)": 14.51}, {"member": "e⁻ + WF6(NHMe2) → WF6⁺ + HNMe2 + 2 e⁻ (L = NHMe2, dimethylamine)", "ωB97M-V": 14.47, "PBE0-D3(BJ)": 14.32, "r²SCAN-D4": 14.42, "B2GP-PLYP-D3(BJ)": 14.48}, {"member": "e⁻ + WF6(NMe3) → WF6⁺ + NMe3 + 2 e⁻ (L = NMe3, trimethylamine)", "ωB97M-V": 14.28, "PBE0-D3(BJ)": 14.1, "r²SCAN-D4": 14.22, "B2GP-PLYP-D3(BJ)": 14.32}, {"member": "e⁻ + WF6(thf) → WF6⁺ + THF + 2 e⁻ (L = thf, tetrahydrofuran)", "ωB97M-V": 14.07, "PBE0-D3(BJ)": 13.87, "r²SCAN-D4": 13.99, "B2GP-PLYP-D3(BJ)": 14.06}, {"member": "e⁻ + WF6(SMe2) → WF6⁺ + Me2S + 2 e⁻ (L = SMe2, dimethyl sulfide)", "ωB97M-V": 13.94, "PBE0-D3(BJ)": 13.87, "r²SCAN-D4": 13.95, "B2GP-PLYP-D3(BJ)": 13.99}], "agreement": {"margin": 0.05, "all methods": {"on_each_member's_sign": {"agree": 5, "disagree": 0}, "on_each_pair's_order": {"agree": 8, "disagree": 0, "too_close_to_tell": 2}}, "PBE0-D3(BJ) against ωB97M-V": {"on_each_member's_sign": {"agree": 5, "disagree": 0}, "on_each_pair's_order": {"agree": 8, "disagree": 0, "too_close_to_tell": 2}, "mean_difference": -0.126, "mean_absolute_difference_as_percent_of_the_mean_size": 0.9, "mean_absolute_difference_in_changes_between_members_as_percent_of_their_mean_size": 31.9}, "r²SCAN-D4 against ωB97M-V": {"on_each_member's_sign": {"agree": 5, "disagree": 0}, "on_each_pair's_order": {"agree": 8, "disagree": 0, "too_close_to_tell": 2}, "mean_difference": -0.038, "mean_absolute_difference_as_percent_of_the_mean_size": 0.3, "mean_absolute_difference_in_changes_between_members_as_percent_of_their_mean_size": 16.3}, "B2GP-PLYP-D3(BJ) against ωB97M-V": {"on_each_member's_sign": {"agree": 5, "disagree": 0}, "on_each_pair's_order": {"agree": 9, "disagree": 0, "too_close_to_tell": 1}, "mean_difference": 0.036, "mean_absolute_difference_as_percent_of_the_mean_size": 0.3, "mean_absolute_difference_in_changes_between_members_as_percent_of_their_mean_size": 17.0}}}, {"quantity": "the threshold at 0 K of dissociative attachment, with the electron on what remains, in eV", "methods_and_checks": ["A threshold is the least energy that an electron has to bring for the parts at rest, with no barrier or resonance calculated, and a negative one means that the step gives out energy. Single points in PySCF, in a triple-zeta basis with diffuse functions (quadruple zeta for CCSD(T)), on ωB97X-D3(BJ) structures, with a shared spin–orbit shift and, unless the value is vertical, zero-point energy. A member may never have been made. Each ion has the lowest form that any start reached. Other isomers weren't searched for, and may lie lower. Thresholds of attachment aren't checked against measurements."], "members": [{"member": "e⁻ + WF6(PMe3) → WF6⁻ + PMe3 (L = PMe3, trimethylphosphine)", "ωB97M-V": -2.56, "PBE0-D3(BJ)": -2.28, "r²SCAN-D4": -2.0, "B2GP-PLYP-D3(BJ)": -2.31}, {"member": "e⁻ + WF6(NHMe2) → WF6⁻ + HNMe2 (L = NHMe2, dimethylamine)", "ωB97M-V": -2.52, "PBE0-D3(BJ)": -2.35, "r²SCAN-D4": -1.99, "B2GP-PLYP-D3(BJ)": -2.33}, {"member": "e⁻ + WF6(NMe3) → WF6⁻ + NMe3 (L = NMe3, trimethylamine)", "ωB97M-V": -2.7, "PBE0-D3(BJ)": -2.58, "r²SCAN-D4": -2.19, "B2GP-PLYP-D3(BJ)": -2.5}, {"member": "e⁻ + WF6(thf) → WF6⁻ + THF (L = thf, tetrahydrofuran)", "ωB97M-V": -2.92, "PBE0-D3(BJ)": -2.8, "r²SCAN-D4": -2.42, "B2GP-PLYP-D3(BJ)": -2.76}, {"member": "e⁻ + WF6(SMe2) → WF6⁻ + Me2S (L = SMe2, dimethyl sulfide)", "ωB97M-V": -3.05, "PBE0-D3(BJ)": -2.8, "r²SCAN-D4": -2.45, "B2GP-PLYP-D3(BJ)": -2.83}], "agreement": {"margin": 0.05, "all methods": {"on_each_member's_sign": {"agree": 5, "disagree": 0}, "on_each_pair's_order": {"agree": 8, "disagree": 0, "too_close_to_tell": 2}}, "PBE0-D3(BJ) against ωB97M-V": {"on_each_member's_sign": {"agree": 5, "disagree": 0}, "on_each_pair's_order": {"agree": 8, "disagree": 0, "too_close_to_tell": 2}, "mean_difference": 0.188, "mean_absolute_difference_as_percent_of_the_mean_size": 6.8, "mean_absolute_difference_in_changes_between_members_as_percent_of_their_mean_size": 31.7}, "r²SCAN-D4 against ωB97M-V": {"on_each_member's_sign": {"agree": 5, "disagree": 0}, "on_each_pair's_order": {"agree": 8, "disagree": 0, "too_close_to_tell": 2}, "mean_difference": 0.54, "mean_absolute_difference_as_percent_of_the_mean_size": 19.6, "mean_absolute_difference_in_changes_between_members_as_percent_of_their_mean_size": 17.6}, "B2GP-PLYP-D3(BJ) against ωB97M-V": {"on_each_member's_sign": {"agree": 5, "disagree": 0}, "on_each_pair's_order": {"agree": 9, "disagree": 0, "too_close_to_tell": 1}, "mean_difference": 0.204, "mean_absolute_difference_as_percent_of_the_mean_size": 7.4, "mean_absolute_difference_in_changes_between_members_as_percent_of_their_mean_size": 14.8}}}]}